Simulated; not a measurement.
{"formula": "Li2Pt3B", "space_group": "P4_332", "property": "formation and cohesive energy", "units": {"formation energy": "eV per atom", "cohesive energy": "eV per atom"}, "notes": ["The measured volume is a single paper's, mostly at room temperature, and other papers' can differ from it by 1 or 2%.", "These energies are for 0 K, without zero-point motion, and without spin–orbit coupling unless their method names it.", "The starting structure is a measured one from the Crystallography Open Database, with 24 atoms in the primitive cell.", "A method without structure_from relaxed the crystal itself. Its time sums all of its runs on this crystal, with any search of magnetic orders. A method with structure_from starts from that ground state, whose runs its time leaves out, and so does one with relaxed_again_from, which then relaxes the crystal by its own method. Runs on elements and free atoms, which many crystals share, are mostly left out too. Machines differ, so like runs' times can differ severalfold. K-points are counted before symmetry."], "calculated": {"the local density approximation": [{"method": "LDA", "program": "our DFT code", "notes": ["Its PAW files were made for PBE, and in tests two programs' LDA formation energies typically differed by 0.01 eV per atom, and by 0.02 in oxides."], "values": {"formation energy": -0.573}, "volume_above_measured_percent": -2.3, "vCPU_hours": 0.16, "longest_run": "Our DFT code, LDA single point (24 atoms, 108 k-points, spin-polarised, light settings): 26 s on 4 vCPUs (Intel Xeon)"}], "GGAs": [{"method": "AM05", "program": "VASP 6.6.1", "values": {"formation energy": -0.531}, "volume_above_measured_percent": -0.3}, {"method": "BLYP", "program": "our DFT code", "values": {"formation energy": -0.675}, "volume_above_measured_percent": 8.5, "vCPU_hours": 0.23, "longest_run": "Our DFT code, BLYP single point (24 atoms, 32 k-points, spin-polarised): 22 s on 4 vCPUs (Intel Xeon)"}, {"method": "PBE", "program": "our DFT code", "values": {"formation energy": -0.577}, "volume_above_measured_percent": 3.4, "vCPU_hours": 0.43, "longest_run": "Our DFT code, PBE single point with band energies (24 atoms, 128 k-points, bands at 48 k-points): 60 s on 16 vCPUs (Intel Xeon)"}, {"method": "PBEsol", "program": "our DFT code", "values": {"formation energy": -0.551}, "volume_above_measured_percent": 0.0, "vCPU_hours": 0.24, "longest_run": "Our DFT code, PBEsol single point (24 atoms, 108 k-points, spin-polarised, light settings): 37 s on 4 vCPUs (Intel Xeon)"}, {"method": "revPBE", "program": "our DFT code", "values": {"formation energy": -0.575}, "volume_above_measured_percent": 5.1, "vCPU_hours": 0.19, "longest_run": "Our DFT code, revPBE single point (24 atoms, 32 k-points, spin-polarised): 23 s on 4 vCPUs (Intel Xeon)"}, {"method": "RPBE", "program": "our DFT code", "values": {"formation energy": -0.577}, "volume_above_measured_percent": 5.6, "vCPU_hours": 0.16, "longest_run": "Our DFT code, RPBE single point (24 atoms, 7×7×7 k-mesh): 16 s on 4 vCPUs (AMD EPYC)"}], "GGAs with dispersion forces": [{"method": "BEEF-vdW", "program": "VASP 6.6.1", "values": {"formation energy": -0.559}, "volume_above_measured_percent": 5.3, "notes_on_the_results": {"notes": ["Its formation energy is from bcc Li (space group Im-3m), fcc Pt (space group Fm-3m, ferromagnetic in BEEF-vdW, unlike the real metal) and α-rhombohedral B (space group R-3m)."]}}, {"method": "optB86b-vdW", "program": "VASP 6.6.1", "values": {"formation energy": -0.547}, "volume_above_measured_percent": 2.2}, {"method": "optB88-vdW", "program": "VASP 6.6.1", "values": {"formation energy": -0.588}, "volume_above_measured_percent": 3.9}, {"method": "PBE+D3", "program": "our DFT code", "values": {"formation energy": -0.581}, "volume_above_measured_percent": -0.4, "vCPU_hours": 0.24, "longest_run": "Our DFT code, PBE+D3 single point (24 atoms, 500 k-points): 20 s on 4 vCPUs (AMD EPYC)"}, {"method": "rev-vdW-DF2", "program": "VASP 6.6.1", "values": {"formation energy": -0.552}, "volume_above_measured_percent": 2.3}, {"method": "revPBE+D3", "program": "our DFT code", "values": {"formation energy": -0.585}, "volume_above_measured_percent": -2.4, "vCPU_hours": 0.2, "longest_run": "Our DFT code, revPBE+D3 single point (24 atoms, 500 k-points): 23 s on 4 vCPUs (AMD EPYC)"}, {"method": "rVV10", "program": "VASP 6.6.1", "values": {"formation energy": -0.549}, "volume_above_measured_percent": 6.3}, {"method": "vdW-DF-cx", "program": "VASP 6.6.1", "values": {"formation energy": -0.522}, "volume_above_measured_percent": 1.3}, {"method": "vdW-DF2", "program": "VASP 6.6.1", "values": {"formation energy": -0.628}, "volume_above_measured_percent": 12.1}, {"method": "vdW-DF3-opt2", "program": "VASP 6.6.1", "values": {"formation energy": -0.552}, "volume_above_measured_percent": 1.9}], "meta-GGAs": [{"method": "LAK", "program": "VASP 6.6.1", "values": {"formation energy": -0.595}, "volume_above_measured_percent": 5.1, "notes_on_the_results": {"notes": ["Its formation energy is from bcc Li (space group Im-3m), fcc Pt (space group Fm-3m, ferromagnetic in LAK, unlike the real metal) and α-rhombohedral B (space group R-3m)."]}}, {"method": "MS2", "program": "VASP 6.6.1", "values": {"formation energy": -0.486}, "volume_above_measured_percent": -0.5}, {"method": "r²SCAN", "program": "our DFT code", "values": {"formation energy": -0.605, "cohesive energy": 5.0}, "volume_above_measured_percent": 1.5, "vCPU_hours": 0.33, "longest_run": "Our DFT code, r²SCAN single point (24 atoms, 108 k-points, spin-polarised, light settings): 30 s on 4 vCPUs (AMD EPYC)"}, {"method": "r²SCAN", "program": "VASP 6.6.1", "values": {"formation energy": -0.609, "cohesive energy": 4.99}, "volume_above_measured_percent": 1.5}, {"method": "r²SCAN+D3", "program": "our DFT code", "values": {"formation energy": -0.609}, "volume_above_measured_percent": -0.2, "vCPU_hours": 0.33, "longest_run": "Our DFT code, r²SCAN+D3 single point (24 atoms, 108 k-points, spin-polarised, light settings): 44 s on 4 vCPUs (Intel Xeon)"}, {"method": "r²SCAN+D4", "program": "our DFT code", "values": {"formation energy": -0.592}, "volume_above_measured_percent": 0.6, "vCPU_hours": 0.36, "longest_run": "Our DFT code, r²SCAN+D4 single point with band energies (24 atoms, 128 k-points, bands at 48 k-points): 28 s on 16 vCPUs (AMD EPYC)"}, {"method": "r²SCAN+rVV10", "program": "our DFT code", "values": {"formation energy": -0.564, "cohesive energy": 5.22}, "volume_above_measured_percent": 0.5, "vCPU_hours": 0.35, "longest_run": "Our DFT code, r²SCAN+rVV10 single point (24 atoms, 32 k-points, spin-polarised): 35 s on 4 vCPUs (Intel Xeon)"}, {"method": "SCAN", "program": "VASP 6.6.1", "values": {"formation energy": -0.67}, "volume_above_measured_percent": -0.9, "notes_on_the_results": {"notes": ["Its formation energy is from bcc Li (space group Im-3m), fcc Pt (space group Fm-3m, ferromagnetic in SCAN, unlike the real metal) and α-rhombohedral B (space group R-3m)."]}}, {"method": "r²SCAN+rVV10, corrected for spin–orbit coupling", "program": "our DFT code", "structure_from": "r²SCAN+rVV10", "spin_orbit_shift_from": {"formation energy": "r²SCAN+rVV10+SOC in our DFT code"}, "values": {"formation energy": -0.535}, "vCPU_hours": 0.12, "longest_run": "Our DFT code, r²SCAN+rVV10+SOC single point with density of states (24 atoms, 54 k-points, 432-point k-mesh for the density of states): 27 s on 16 vCPUs (AMD EPYC)"}, {"method": "r²SCAN, corrected for spin–orbit coupling", "program": "our DFT code", "structure_from": "r²SCAN", "spin_orbit_shift_from": {"formation energy": "r²SCAN+SOC in our DFT code"}, "values": {"formation energy": -0.576}, "vCPU_hours": 0.15, "longest_run": "Our DFT code, r²SCAN+SOC single point with density of states (24 atoms, 54 k-points, 432-point k-mesh for the density of states): 34 s on 16 vCPUs (AMD EPYC)"}], "hybrid functionals": [{"method": "B3LYP", "program": "our DFT code", "values": {"formation energy": -0.735}, "volume_above_measured_percent": 5.6, "vCPU_hours": 7.8, "longest_run": "Our DFT code, B3LYP relaxation (24 atoms, 54 k-points, 6 steps): 6.8 min on 16 vCPUs (AMD EPYC)", "notes_on_the_results": {"notes": ["Its formation energy is from bcc Li (space group Im-3m), fcc Pt (space group Fm-3m, ferromagnetic in the lowest state that our search found in B3LYP, unlike the real metal) and α-rhombohedral B (space group R-3m)."]}}, {"method": "HSE06", "program": "our DFT code", "values": {"formation energy": -0.639}, "volume_above_measured_percent": 1.0, "vCPU_hours": 5.4, "longest_run": "Our DFT code, HSE06 single point (24 atoms, 54 k-points, spin-polarised): 4.7 min on 32 vCPUs (Intel Xeon)", "notes_on_the_results": {"notes": ["Its formation energy is from bcc Li (space group Im-3m), fcc Pt (space group Fm-3m, ferromagnetic in the lowest state that our search found in HSE06, unlike the real metal; the moments lower it by about 40 meV per atom) and α-rhombohedral B (space group R-3m)."]}}, {"method": "HSE06+D3", "program": "our DFT code", "values": {"formation energy": -0.64}, "volume_above_measured_percent": -3.6, "vCPU_hours": 5.0, "longest_run": "Our DFT code, HSE06+D3 relaxation (24 atoms, 54 k-points, 5 steps): 3.9 min on 16 vCPUs (AMD EPYC)", "notes_on_the_results": {"notes": ["Its formation energy is from bcc Li (space group Im-3m), fcc Pt (space group Fm-3m, ferromagnetic in the lowest state that our search found in HSE06+D3, unlike the real metal; the moments lower it by about 40 meV per atom) and α-rhombohedral B (space group R-3m)."]}}, {"method": "HSEsol", "program": "our DFT code", "values": {"formation energy": -0.628}, "volume_above_measured_percent": -1.0, "vCPU_hours": 4.7, "longest_run": "Our DFT code, HSEsol relaxation (24 atoms, 54 k-points, 5 steps): 6.1 min on 16 vCPUs (AMD EPYC)", "notes_on_the_results": {"notes": ["Its formation energy is from bcc Li (space group Im-3m), fcc Pt (space group Fm-3m, ferromagnetic in the lowest state that our search found in HSEsol, unlike the real metal) and α-rhombohedral B (space group R-3m)."]}}, {"method": "PBE0", "program": "our DFT code", "values": {"formation energy": -0.646}, "volume_above_measured_percent": 1.2, "vCPU_hours": 6.2, "longest_run": "Our DFT code, PBE0 relaxation (24 atoms, 54 k-points, 5 steps): 4.6 min on 16 vCPUs (AMD EPYC)", "notes_on_the_results": {"notes": ["Its formation energy is from bcc Li (space group Im-3m), fcc Pt (space group Fm-3m, ferromagnetic in the lowest state that our search found in PBE0, unlike the real metal) and α-rhombohedral B (space group R-3m)."]}}, {"method": "r²SCANh", "program": "our DFT code", "values": {"formation energy": -0.641}, "volume_above_measured_percent": 0.9, "vCPU_hours": 12, "longest_run": "Our DFT code, r²SCANh single point (24 atoms, 54 k-points, spin-polarised): 11 min on 32 vCPUs (AMD EPYC)", "notes_on_the_results": {"notes": ["Its formation energy is from bcc Li (space group Im-3m), fcc Pt (space group Fm-3m, ferromagnetic in the lowest state that our search found in r²SCANh, unlike the real metal) and α-rhombohedral B (space group R-3m)."]}}, {"method": "HSE06, corrected for spin–orbit coupling", "program": "our DFT code", "structure_from": "HSE06", "spin_orbit_shift_from": {"formation energy": "r²SCAN+SOC in our DFT code"}, "values": {"formation energy": -0.609}, "vCPU_hours": 0.16, "longest_run": "Our DFT code, r²SCAN+SOC single point with density of states (24 atoms, 54 k-points, 432-point k-mesh for the density of states): 37 s on 16 vCPUs (Intel Xeon)", "notes_on_the_results": {"notes": ["Its formation energy is from bcc Li (space group Im-3m), fcc Pt (space group Fm-3m, ferromagnetic in the lowest state that our search found in HSE06, unlike the real metal; the moments lower it by about 40 meV per atom) and α-rhombohedral B (space group R-3m)."]}}]}, "without_a_value": [{"methods": ["revTPSS in VASP"], "why": "Our set-up doesn't run it."}, {"methods": ["OFR2 in VASP"], "why": "Our set-up doesn't run it."}]}